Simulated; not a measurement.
{"formula": "C13H14BrNO4", "space_group": "C2", "property": "Bader charges", "method": {"name": "r²SCAN+rVV10, with Bader's analysis of the density", "program": "our DFT code", "known_error": "In our tests on over 100 crystals, our DFT code's and VASP's mean charges of an element differed by 0.01 e in the median, and by about 0.3 e at most, in perchlorates, where our DFT code's match a calculation with all the electrons."}, "notes": ["Sites are numbered by element in the order of the structure's list, and are given only where an element's atoms differ by 0.05 e or more.", "A Bader charge is not an oxidation state: in a salt it's usually smaller, and in an alloy it also counts how the atoms share the space.", "Our own script averages the atoms' charges, and gives any maximum of the density on a bond between two like atoms of a non-metal or metalloid to those atoms.", "The remaining notes are on the crystal's structure and ground state.", "In a crystal of molecules, the gap in r²SCAN+rVV10 was typically 35 to 45% narrower than by G₀W₀ in our tests."], "caution": "The crystal's structure or ground state is in some doubt; see the notes after the results.", "structure": {"cell": {"a": 15.966, "b": 5.085, "c": 16.101, "beta": 91.88}, "sites": [["C", "4c", 0.0609, 0, 0.2258], ["C", "4c", 0.1114, 0.6646, 0.8984], ["C", "4c", 0.117, 0.8848, 0.4594], ["C", "4c", 0.133, 0.1435, 0.2658], ["C", "4c", 0.1379, 0.6928, 0.8175], ["C", "4c", 0.1414, 0.4537, 0.9451], ["C", "4c", 0.1631, 0.3579, 0.6379], ["C", "4c", 0.1718, 0.0651, 0.413], ["C", "4c", 0.193, 0.5136, 0.7829], ["C", "4c", 0.1914, 0.982, 0.3238], ["C", "4c", 0.1971, 0.2741, 0.9129], ["C", "4c", 0.2163, 0.5412, 0.693], ["C", "4c", 0.2223, 0.3041, 0.8317], ["H", "4c", 0.0162, 0.1376, 0.1973], ["H", "4c", 0.031, 0.8733, 0.2707], ["H", "4c", 0.0617, 0.8315, 0.4214], ["H", "4c", 0.0687, 0.8054, 0.9246], ["H", "4c", 0.0853, 0.8691, 0.1782], ["H", "4c", 0.0988, 0.9696, 0.5181], ["H", "4c", 0.1153, 0.8582, 0.7807], ["H", "4c", 0.1518, 0.7014, 0.4702], ["H", "4c", 0.1637, 0.155, 0.6596], ["H", "4c", 0.1815, 0.3591, 0.5728], ["H", "4c", 0.1766, 0.7735, 0.316], ["H", "4c", 0.2047, 0.7427, 0.6726], ["H", "4c", 0.2202, 0.1113, 0.9504], ["H", "4c", 0.2352, 0.6598, 0.1931], ["O", "4c", 0.0206, 0.2654, 0.62], ["O", "4c", 0.0562, 0.6714, 0.6402], ["O", "4c", 0.1469, 0.375, 0.2542], ["O", "4c", 0.2018, 0.267, 0.4416], ["N", "4c", 0.0726, 0.4378, 0.6332], ["Br", "4c", 0.1084, 0.4096, 0.0566]], "relaxed_in": "r²SCAN+rVV10", "starting_structure": "a measured one from the Crystallography Open Database"}, "values": {"mean_charges_e": {"C": 0.15, "H": 0.08, "O": -0.85, "N": 0.44, "Br": -0.09}, "charges_of_unlike_sites_e": {"C1": -0.07, "C2": 0.01, "C3": -0.07, "C4": 1.04, "C5": -0.03, "C6": -0.13, "C7": 0.2, "C8": 1.02, "C9": -0.03, "C10": -0.06, "C11": 0.01, "C12": 0.07, "C13": -0.05, "H1": 0.04, "H2": 0.09, "H3": 0.1, "H4": 0.07, "H5": 0.08, "H6": 0.06, "H7": 0.06, "H8": 0.08, "H9": 0.08, "H10": 0.14, "H11": 0.08, "H12": 0.07, "H13": 0.08, "H14": 0.09, "O1": -0.48, "O2": -0.5, "O3": -1.2, "O4": -1.2}, "mean_basin_volumes_Å3": {"C": 9.4, "H": 6.1, "O": 17.0, "N": 7.2, "Br": 37.2}}, "ground_state": {"method": "r²SCAN+rVV10", "program": "our DFT code", "energy_above_hull_meV_per_atom": 332, "magnetic_order": "none"}, "notes_on_the_results": {"notes": ["The remaining notes are on the crystal's structure and ground state.", "The crystal's relaxation moved far from the starting structure.", "Its volume ends 8% smaller than in the measured structure from which it began. The calculation leaves out thermal and zero-point expansion."]}, "run_times": {"this_property": ["Our DFT code, r²SCAN+rVV10 single point with Bader charges (66 atoms, 80 k-points): 66 s on 16 vCPUs (Intel Xeon)."]}}